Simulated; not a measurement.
{"formula": "BaAg12", "space_group": "I4/mmm", "property": "plasma frequency and Fermi velocity", "method": {"name": "r²SCAN", "program": "The DFT code and BoltzTraP2 26.3.1", "known_error": "In our tests on 28 metals, its plasma frequencies missed the measured ones by 13% in the median and were mostly too high, most of all in the magnets Fe and FeSn, at 1.7 and 2.6 times the measured."}, "notes": ["BoltzTraP2 interpolated the bands from 1503 irreducible k-points. The sums over the Fermi surface are at 300 K, without spin–orbit coupling. The plasma frequency is Drude's, unscreened. All electrons are taken to have one mean free path λ, which isn't calculated. Correlations that make electrons heavier are left out."], "structure": {"cell": {"a": 9.648, "c": 5.544}, "sites": [["Ba", "2a", 0, 0, 0], ["Ag", "8f", 0.25, 0.25, 0.25], ["Ag", "8i", 0.3556, 0, 0], ["Ag", "8j", 0.2696, 0.5, 0]], "relaxed_in": "r²SCAN", "starting_structure": "a calculated one from the Alexandria database"}, "values": {"plasma_frequency_eV": 4.9, "rms_fermi_velocity_1e5_m_per_s": 8.33, "resistivity_times_mean_free_path_1e-16_ohm_m2": 18.0, "lowest_plasma_frequency_eV": 4.56, "highest_plasma_frequency_eV": 5.07, "resistivity_times_mean_free_path_along_best_axis_1e-16_ohm_m2": 17.4, "resistivity_times_mean_free_path_along_worst_axis_1e-16_ohm_m2": 19.4}, "ground_state": {"method": "r²SCAN", "program": "dft", "energy_above_hull_meV_per_atom": 19, "magnetic_order": "none"}, "notes_on_the_results": {"notes": ["The plasma frequency is 5.07 eV in the ab plane and 4.56 along c, with a root mean square of 4.90. On their own k-mesh, these sums have 0.26 states per eV and atom at the Fermi level.", "The resistivity times λ is 17.4 × 10⁻¹⁶ Ω m² in the ab plane and 19.4 along c, with a harmonic mean of 18.0."]}, "run_times": {"this_property": ["r²SCAN single point with band energies (13 atoms, 160 k-points, bands at 42 k-points): 28 s on 4 vCPUs (AMD EPYC).", "r²SCAN single point with band energies, 10 runs (13 atoms, 160 k-points): from 11 s (bands at 94 k-points) to 45 s (bands at 320 k-points) on 16 vCPUs, summing to 5.4 min.", "BoltzTraP2, band interpolation and Boltzmann transport, 5 runs (13 atoms): from 8 s (5 bands, 42 irreducible k-points) to 22 s (6 bands, 1,503 irreducible k-points) on 4 vCPUs (Intel Xeon), summing to 61 s.", "Together these used 92 vCPU-minutes."]}}